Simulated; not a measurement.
{"formula": "Sc2S3", "space_group": "Fddd", "property": "point defect", "of": {"defect": "Hf on Sc's site", "site": ["Sc", "16g", 0.125, 0.125, 0.0414]}, "method": {"name": "HSE06 supercell at one k-point, with the atoms held where r²SCAN left them after a search in PBEsol, and corrected for its size", "program": "VASP 6.6.1, with our DFT code for the band gap and the permittivities, and pydefect 0.10.1 for the correction", "known_error": "Twenty donors' levels were 0.13 eV from measured ones on average, but the eight deeper than 0.1 eV were 0.3 off and the worst 1.2."}, "notes": ["Charges from +1 to −1 were calculated, in a supercell of 60 atoms whose images lie 10.4 Å apart. There, at one mean-value k-point, away from Γ, VASP relaxed nine defect structures with PBEsol, and then, with r²SCAN, the best at each charge that the defect held. A relaxation stops, often at its first step in the second functional, once it is predicted to gain under 4 meV more in the first or 8 meV in the second, and that gain is counted. One that runs out of steps may have up to 50 meV left. The size correction (after Kumagai and Oba) uses a static permittivity of 19 to 20 by axis. Of two sites it is on the one that is lowest at a charge of +1, by 0.08 eV in PBEsol. Its other charges were started only there, and on another site its levels may differ.", "Only the nearest neighbours are listed, so longer bonds may be left out.", "A shallow level's depth isn't the hybrid's own, since the model takes its mass and permittivity from the study in r²SCAN.", "The remaining notes are on the crystal's structure and ground state.", "The gap in r²SCAN is typically 20 to 30% too narrow, by our tests."], "caution": "Some of these results are doubtful; see the notes after them.", "values": {"host_band_gap_eV": 1.99, "stable_charges": [1, 0], "further_charges_may_be_stable": true, "transition_levels": [{"charges": "+1/0", "above_valence_band_eV": 1.97, "below_conduction_band_eV": 0.02, "kind": "shallow donor"}]}, "structure": {"origin_choice": 2, "cell": {"a": 7.414, "b": 10.418, "c": 22.121}, "sites": [["Sc", "16g", 0.125, 0.125, 0.0414], ["Sc", "16g", 0.125, 0.125, 0.3775], ["S", "16e", 0.3654, 0.125, 0.125], ["S", "32h", 0.1166, 0.3702, 0.2056]], "relaxed_in": "r²SCAN", "starting_structure": "a calculated one from the Materials Project"}, "ground_state": {"method": "r²SCAN", "program": "our DFT code", "energy_above_hull_meV_per_atom": 0, "magnetic_order": "none"}, "notes_on_the_results": {"notes": ["VASP then ran HSE06 on two of the defect's structures and on the perfect cell, with the atoms held. Those are the states that were stable in r²SCAN or might become so, and the hybrid hasn't tested any other charge. The valence-band top is the perfect cell's highest level, moved by r²SCAN's step from its k-point to the true top, and the gap of 2.0 eV is HSE06's by our DFT code.", "As the Fermi level rises through the gap, the defect's charge goes from +1 to 0. (+1/0) is shallow: no deeper state of its electron was found, and a hydrogen-like model with a calculated band mass of 0.57 free-electron masses binds it by roughly 0.02 eV. No negative state was found to be stable in the gap.", "Counting from the valence-band top, the study from r²SCAN's energies, in the same gap, has (+1/0) shallow, about 0.02 eV from the conduction-band bottom by a hydrogen-like model.", "At a charge of +1, it has 6 S at 2.53 to 2.56 Å, where Sc had 6 S at 2.56 to 2.61 Å.", "Where Hf has a partly filled d or f shell, its levels are less sure, since its structures and spins are r²SCAN's, and a hybrid too can misplace such a shell. At a charge of −1 the extra electrons spread widely from each of the search's usual starting structures that settled in PBEsol, whose conduction band lies too low. So four distorted starting structures were relaxed again at a k-point where that band lies 0.24 eV higher. None gave a settled structure with those electrons localised in the gap. A DX centre isn't ruled out."]}, "run_times": {"this_property": ["Our DFT code, r²SCAN single point (20 atoms, 24 k-points): 10 s on 4 vCPUs (AMD EPYC).", "Our DFT code, HSE06 single point (20 atoms, 48 k-points): 1.7 min on 32 vCPUs (AMD EPYC).", "Our DFT code, r²SCAN single point with band energies (20 atoms, 63 k-points, bands at 4 k-points): 13 s on 4 vCPUs (AMD EPYC).", "Our DFT code, r²SCAN DFPT Γ-point phonons, permittivity and Born charges with their ground state (20 atoms, 48 k-points, further k-points of its own for the field's response): 70 s on 16 vCPUs (AMD EPYC).", "pydefect, finite-size charge corrections, 9 runs: 2 to 3 s each on 4 vCPUs (AMD EPYC), summing to 22 s.", "Its runs, timed or not, include those on the perfect crystal, and the semilocal search for the defect's structures."]}}